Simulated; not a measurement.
{"formula": "Ba2Sr3As3", "space_group": "P6_3/mcm", "property": "relaxed structure and formation energy", "method": {"name": "r²SCAN+rVV10", "program": "dft", "known_error": "On compounds with a large volume per atom in our tests, it missed measured formation enthalpies by 0.06 eV per atom and volumes by 1.7% on average. Its competing phases and elements may have used any of our builds. Put on one zero, their energies agreed within 0.13 meV per atom in nine of ten, but about one magnetic run in fifty ended in another state."}, "notes": ["A learned potential took the relaxation's first steps, and DFT finished it. No distortion of lower symmetry was looked for, except any that an order of spins or orbitals brings, so the crystal may be unstable against one.", "The hull is built from a list of measured and predicted phases of these elements, in the same method. Most of those were relaxed by a learned potential and then loosely by DFT, which in a few left the potential's cell as it was.", "The states at the Fermi level are averaged over about 0.1 eV.", "The formation energy is relative to bcc Ba, fcc Sr (ferromagnetic in r²SCAN+rVV10, unlike the real metal; the moments lower that metal by about 8 meV per Sr atom) and grey As.", "Our list of phases has no other structure of this formula, so none was compared."], "caution": "Some of these results are doubtful; see the notes after them.", "structure": {"cell": {"a": 9.171, "c": 7.478}, "sites": [["Ba", "4d", "1/3", "2/3", 0], ["Sr", "6g", 0.2552, 0, 0.25], ["As", "6g", 0.6139, 0, 0.25]], "relaxed_in": "r²SCAN+rVV10", "before_relaxation": {"source": "a calculated one from the Alexandria database", "space_group": "P6_3/mcm", "cell": {"a": 9.218, "c": 7.714}, "sites": [["Ba", "4d", "1/3", "2/3", 0], ["Sr", "6g", 0.2554, 0, 0.25], ["As", "6g", 0.6128, 0, 0.25]]}}, "values": {"formation_energy_eV_per_atom": -1.271, "energy_above_hull_meV_per_atom": 20, "cohesive_energy_eV_per_atom": 3.7, "band_gap_eV": 0.0, "states_at_fermi_level_per_eV_per_atom": 0.1, "unenhanced_sommerfeld_coefficient_mJ_per_K2_per_mol_of_atoms": 0.23, "density_g_per_cm3": 4.65, "volume_Å3_per_atom": 34.04, "magnetic_order": "ferromagnetic", "kind_of_order_is_decided_in_this_method": false, "net_moment_μB_per_formula_unit": 0.93, "dimensions_of_bonding": 3, "is_polar": false, "nearest_neighbours_Å": {"Sr–As": 3.12, "Ba–As": 3.41}, "neighbours": {"Ba": "6 As at 3.41 Å [BaAs₆ octahedron, angles 78 to 98°]", "Sr": "5 As (2 at 3.12, 1 at 3.29 and 2 at 3.93 Å) and 4 Ba at 3.94 Å", "As": "5 Sr (2 at 3.12, 1 at 3.29 and 2 at 3.93 Å) and 4 Ba at 3.41 Å"}, "shortest_distances_of_other_pairs_Å": {"Ba–Ba": 3.74}, "lowest_mixture_of_other_formulas": [{"formula": "Sr5As3", "space_group": "P6_3/mcm", "share_of_atoms": 0.6, "formation_energy_eV_per_atom": -1.293, "structure_is_from": "the Materials Project"}, {"formula": "Ba5As3", "space_group": "P6_3/mcm", "share_of_atoms": 0.4, "formation_energy_eV_per_atom": -1.288, "structure_is_from": "the Materials Project"}], "energy_above_that_mixture_meV_per_atom": 20}, "notes_on_the_results": {"notes": ["Through its 6 As, Ba shares faces with 2 Ba and 6 Sr, edges with 3 Ba, and corners with 6 Ba (Ba–As–Ba 144°) and 12 Sr. Through its 5 As, Sr shares faces with 4 Ba, edges with 6 Sr, and corners with 8 Ba and 8 Sr (Sr–As–Sr 81 to 144°).", "The relaxed crystal is itself among the listed phases, one from Alexandria.", "The magnetic order is undecided, since a rougher run with opposed spins, which are slight within the atomic spheres, ended near or below parallel spins and wasn't followed up. DFT often gives a metal weak moments that the real one lacks, so this one's may not be real.", "It has no gap, as the valence and conduction bands overlap, by at least 0.38 eV."]}, "run_times": {"relaxation_and_ground_state": ["The learned potential PET-MAD, first guess at the structure, which DFT may not use (16 atoms): 15 s on 4 vCPUs (AMD EPYC).", "r²SCAN+rVV10 single point (16 atoms, 3×3×3 k-mesh, spin-polarised): 26 s on 4 vCPUs (Intel Xeon).", "r²SCAN+rVV10 single point, 11 runs: from 9 s (16 atoms, 150 k-points, light settings) to 49 s (32 atoms, 108 k-points, spin-polarised, light settings) on 16 vCPUs (AMD EPYC), summing to 3.9 min.", "r²SCAN+rVV10 relaxation, 2 runs (16 atoms, 80 k-points, 5 steps): 13 s and 25 s (spin-polarised) on 16 vCPUs.", "r²SCAN+rVV10 single point with band energies, 4 runs (16 atoms, 252 k-points, spin-polarised): from 21 s (bands at 4 k-points) to 40 s (bands at 64 k-points) on 16 vCPUs (AMD EPYC), summing to 1.9 min.", "Together these used 1.8 vCPU-hours."]}}